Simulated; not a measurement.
{"what": "The passage of one Ru atom through monolayer 1T-HfSe₂ with two Se vacancies, one in each face and as close as they can be.", "series": ["Metals through monolayer 1T-HfSe₂ with two Se vacancies, one in each face and as close as they can be (the metal changes)", "Ru through openings in monolayer 1T-HfSe₂ (the opening changes)", "Ru through sheets with two chalcogen vacancies, one in each face and as close as they can be (the sheet changes)"], "method": "Plane-wave PAW DFT in our DFT code, with a smooth cutoff about 450 eV, Gaussian smearing of 0.01 eV, a dipole correction and a search for lower electronic states at each minimum and top. Structures, and every value that names no other method, are from r²SCAN+rVV10 on Γ alone, at its own lattice constant. The values of HSE06+rVV10, rev-vdW-DF2, RPBE are single points at those structures, and not their own minima or saddles. HSE06's rVV10 has our DFT code's own fitted damping. RPBE has no dispersion. Each value under energies includes the change that r²SCAN+rVV10 gave on a Γ-centred 3×3 k-mesh. The periodic cell is neutral, with one guest, and the sheet free-standing, with no substrate, metal film or field. Energies are static, with no zero-point or thermal terms, and with collinear spin and no spin–orbit coupling.", "search": "The learned potential PET-MAD-S 1.6 proposed the structures: it dropped the atom on up to ten spots of each face (or of one, where they're alike) and put it at 16 random places in the sheet, all within 3.5 Å of the defect's middle, and relaxed 8 ways through, of which 2 had their minima relaxed in DFT. The minima and tops given here were then relaxed in r²SCAN+rVV10, with every atom free and the cell fixed, the tops by a climbing elastic band. The atom was also dropped into the widest channel in r²SCAN+rVV10 itself. The path is the lowest over all those hops, which may be joined through copies by symmetry. Hops that looked far lower than the highest weren't climbed. No path was tried on which the atom stays behind in place of one of the sheet's, so a lower route may exist.", "lab_check": "The barriers are unchecked, as we found no measured one for a metal's passage through a known opening. Against related measurements, mostly on supported sheets or bulk crystals, r²SCAN+rVV10 missed two of our marks. Taking a top under the free atom's energy plus 0.3 eV as passable, it gave 4 of 5 reported outcomes (3 of them inferred with DFT's help), but not the only one that was blocked, Au at bilayer silica. For K on graphene it gave a binding 46% (0.46 eV) stronger, and a height just over 7% lower, than those on graphite, against marks of 25% and 7%. It met our marks on 6 bond lengths in graphene's holes (1.2% off on average; 4 are EXAFS fits of N-doped carbon powders) and on adatoms' sites and magnetism (5 of 6 right, but not Co's site).", "known_errors": "The search can miss a lower path or minimum. A second one, with other random starts and twice the effort, moved 5 of 58 random cases' barriers by over 0.1 eV: one down by 0.4 eV (53%), and four up by 8 to 14%. Another learned potential led DFT to a barrier over 0.1 eV lower in 2 of 27 (by 4 to 5%), and to such a deeper minimum in 1 of 28 (by 7% of its binding). Cells about twice as large moved 10 barriers by 0.05 eV on average (1.5% of their mean, but 45% of the smallest), and their binding energies by up to 7%, though the cases that depend most on the k-mesh weren't among them. In 4 cases VASP, on the same structures, differed by up to 0.02 eV in the barrier (at most 8%) and up to 0.13 eV in the binding energy (29% of that one).", "definitions": "A minimum counts if the guest has pulled none of the sheet's atoms from its place and lies within 4.3 Å of the defect's axis, or else only where no other was found. A landing is the lowest such one that an atom dropped from that side relaxed into, which can lie within the sheet, or at which the proposed paths stopped at over 2.1 Å from the middle on that side, if the way from there has the same top. A barrier is the path's top over that landing, so it leaves out the energy to get away again afterwards. The binding energy is the free atom's and the empty sheet's, less that of the deepest minimum that counts, which needn't lie on the path. A height is over the sheet's middle plane, as that lies about the atom. The solid metal is hcp Ru.", "empty_sheet": {"cell": "Hf16Se30", "unstrained_lattice_constant_A": 3.755, "faces_are_alike": true, "widest_straight_channel_radius_to_the_nuclei_A": 2.28, "cell_moment_muB": {"r²SCAN+rVV10": 2.0, "HSE06+rVV10": 2.0, "rev-vdW-DF2": 2.0, "RPBE": 2.0}, "about_the_moments": "On the finer k-mesh r²SCAN+rVV10 gives the cell 1.78 μB, so these moments, and the splitting of any levels, come partly from the coarser one.", "highest_filled_and_lowest_empty_level_from_the_upper_vacuum_eV": {"r²SCAN+rVV10": [-4.89, -4.8], "HSE06+rVV10": [-4.94, -4.68]}, "about": "This is the lowest form that was found from starts near the plain cut. One whose atoms have hopped to other sites could be lower.", "largest_move_as_the_opening_relaxed_A": 0.4}, "free_atom_moment_muB": {"r²SCAN+rVV10": 4.0, "HSE06+rVV10": 4.0, "rev-vdW-DF2": 4.0, "RPBE": 4.0}, "outcome": "In r²SCAN+rVV10 the opening holds the atom 2.5 eV more tightly than the perfect sheet does, so getting away costs more than passing.", "energies": {"barrier_from_above_eV": {"r²SCAN+rVV10": 1.52, "HSE06+rVV10": 1.51, "rev-vdW-DF2": 1.23, "RPBE": 1.24}, "binding_energy_eV": {"r²SCAN+rVV10": 6.79, "HSE06+rVV10": 6.38, "rev-vdW-DF2": 7.03, "RPBE": 5.9}, "top_over_the_free_atom_eV": {"r²SCAN+rVV10": -5.27, "HSE06+rVV10": -4.86, "rev-vdW-DF2": -5.8, "RPBE": -4.66}, "deepest_minimum_over_the_solid_metal_eV": {"r²SCAN+rVV10": -0.12}, "top_over_the_solid_metal_eV": {"r²SCAN+rVV10": 1.4}, "deepest_minimum_over_an_adatom_on_the_perfect_sheet_eV": {"r²SCAN+rVV10": -2.46, "HSE06+rVV10": -2.28, "rev-vdW-DF2": -2.17, "RPBE": -2.03}, "top_over_an_adatom_on_the_perfect_sheet_eV": {"r²SCAN+rVV10": -0.93, "HSE06+rVV10": -0.77, "rev-vdW-DF2": -0.94, "RPBE": -0.79}}, "agreement": {"barrier_from_above": "The 4 functionals span 0.29 eV (19% of r²SCAN+rVV10's value), and agree on the sign.", "binding_energy": "The 4 functionals span 1.13 eV (17% of r²SCAN+rVV10's value), and agree on the sign.", "top_over_the_free_atom": "The 4 functionals span 1.14 eV (22% of r²SCAN+rVV10's value), and agree on the sign."}, "rates": {"about": "log₁₀ of the passages a second of an atom at the upper landing, by Arrhenius's law with an assumed, and not calculated, attempt frequency of 10¹³ per second. It leaves out getting away on the far side, and the atom's leaving by easier ways.", "at_100_C": {"r²SCAN+rVV10": -7.5, "HSE06+rVV10": -7.4, "rev-vdW-DF2": -3.6, "RPBE": -3.7, "spread_in_decades": 3.9}, "at_400_C": {"r²SCAN+rVV10": 1.6, "HSE06+rVV10": 1.7, "rev-vdW-DF2": 3.8, "RPBE": 3.7, "spread_in_decades": 2.2}}, "landing_from_above": {"height_A": 1.51, "nearest_neighbours_A": {"Hf": [2.48, 2.49, 2.49]}, "guest_hirshfeld_moment_muB": 0.0, "guest_bader_charge_e": -1.13, "largest_move_of_a_sheet_atom_A": 0.61, "cell_moment_muB": {"r²SCAN+rVV10": 0.0, "HSE06+rVV10": 0.0, "rev-vdW-DF2": 0.0, "RPBE": 0.0}, "highest_filled_and_lowest_empty_level_from_the_upper_vacuum_eV": {"r²SCAN+rVV10": [-5.86, -4.78], "HSE06+rVV10": [-6.06, -4.66]}}, "top_of_the_path": {"height_A": 0.44, "nearest_neighbours_A": {"Hf": [2.35, 2.47, 3.22], "Se": [2.57, 2.66]}, "guest_hirshfeld_moment_muB": 0.0, "guest_bader_charge_e": -0.73, "largest_move_of_a_sheet_atom_A": 0.77, "cell_moment_muB": {"r²SCAN+rVV10": 0.0, "HSE06+rVV10": 0.0, "rev-vdW-DF2": 0.0, "RPBE": 0.0}, "highest_filled_and_lowest_empty_level_from_the_upper_vacuum_eV": {"r²SCAN+rVV10": [-4.95, -4.81], "HSE06+rVV10": [-5.01, -4.69]}, "energy_of_bending_the_sheet_alone_eV": 1.25}, "path": {"about": "From above to below, in r²SCAN+rVV10, without the finer mesh. Energies count from the landing from above, and the images' include the smearing's entropy.", "steps": [{"minimum_eV": 0.0, "height_A": 1.51, "nearest_neighbours_A": {"Hf": [2.48, 2.49, 2.49]}}, {"hop": "climbed", "top_eV": "at one of its ends", "images_height_A": [1.51, 1.5, 1.33, 1.1, 0.93], "images_eV": [0.0, 0.07, 0.6, 1.03, 1.13], "images_cell_moment_muB": [0.0, 0.0, 0.0, 0.0, 2.0]}, {"minimum_eV": 1.13, "height_A": 0.93, "nearest_neighbours_A": {"Hf": [2.51, 2.53, 2.58], "Se": [2.59]}}, {"hop": "climbed", "top_eV": 1.39, "images_height_A": [0.93, 0.78, 0.44, 0.42, 0.09, -0.69, -0.93], "images_eV": [1.13, 1.17, 1.39, 1.19, 1.29, 1.18, 1.13], "images_cell_moment_muB": [2.0, 2.0, 0.0, 2.0, 2.0, 2.0, 2.0], "its_dips_relaxed": [{"minimum_eV": 0.99, "height_A": 0.73, "nearest_neighbours_A": {"Se": [2.46, 2.49, 2.65], "Hf": [2.49, 2.58, 2.64]}}]}, {"minimum_eV": 1.13, "height_A": -0.93, "nearest_neighbours_A": {"Hf": [2.51, 2.53, 2.58], "Se": [2.59]}}, {"hop": "climbed", "top_eV": "at one of its ends", "images_height_A": [-0.93, -1.08, -1.2, -1.41, -1.5, -1.51], "images_eV": [1.13, 1.04, 0.97, 0.33, 0.01, 0.0], "images_cell_moment_muB": [2.0, 0.0, 0.0, 0.0, 0.0, 0.0]}, {"minimum_eV": 0.0, "height_A": -1.51, "nearest_neighbours_A": {"Hf": [2.48, 2.49, 2.49]}}], "crosses_this_far_from_the_axis_A": 0.5, "higher_paths_tops_eV": [1.47]}, "structures": {"about": "Cartesian positions in Å, from r²SCAN+rVV10, of the guest and of 24 of the sheet's atoms about its way.", "cell": [[15.019, 0.0, 0.0], [-7.51, 13.007, 0.0], [0.0, 0.0, 17.0]], "empty": ["Hf -1.10 1.91 0.00", "Hf -2.87 4.96 0.00", "Se -0.92 3.84 1.60", "Se -2.86 2.72 -1.60", "Hf 2.87 -4.96 0.00", "Hf 1.10 -1.91 0.00", "Se 2.86 -2.72 1.60", "Se 0.92 -3.84 -1.60", "Hf 3.10 1.79 -0.24", "Se 4.64 0.57 1.47", "Se 2.68 -0.51 -1.49", "Hf 0.95 4.90 -0.06", "Se 2.81 3.73 1.47", "Se 0.90 2.58 -1.49", "Hf 4.72 -1.63 -0.06", "Se 4.85 2.80 -1.69", "Se -4.85 -2.80 1.69", "Hf -4.72 1.63 0.06", "Se -2.68 0.51 1.49", "Se -4.64 -0.57 -1.47", "Hf -0.95 -4.90 0.06", "Hf -3.10 -1.79 0.24", "Se -0.90 -2.58 1.49", "Se -2.81 -3.73 -1.48"], "landing_from_above": ["Ru 0.92 0.53 1.50", "Hf -0.75 1.77 0.14", "Hf -2.84 4.88 -0.08", "Se -0.90 3.89 1.58", "Se -2.77 2.65 -1.51", "Hf 2.80 -4.90 -0.08", "Hf 1.16 -1.54 0.14", "Se 2.92 -2.72 1.58", "Se 0.91 -3.72 -1.51", "Hf 2.59 1.50 -0.04", "Se 4.64 0.51 1.50", "Se 2.82 -0.61 -1.68", "Hf 0.98 4.88 -0.08", "Se 2.77 3.77 1.50", "Se 0.88 2.75 -1.68", "Hf 4.71 -1.59 -0.08", "Se 4.70 2.72 -1.57", "Se -4.88 -2.82 1.74", "Hf -4.66 1.63 0.04", "Se -2.70 0.54 1.54", "Se -4.58 -0.60 -1.43", "Hf -0.91 -4.85 0.04", "Hf -3.08 -1.78 0.38", "Se -0.88 -2.60 1.54", "Se -2.81 -3.66 -1.43"], "top_of_the_path": ["Ru -0.05 0.07 0.48", "Hf -0.95 1.98 -0.57", "Hf -2.83 4.95 -0.16", "Se -0.86 3.80 1.26", "Se -3.01 2.78 -1.89", "Hf 2.85 -5.00 0.11", "Hf 0.87 -2.22 0.53", "Se 2.96 -2.87 1.85", "Se 0.87 -3.88 -1.40", "Hf 2.90 1.85 -0.21", "Se 4.56 0.66 1.52", "Se 2.09 -0.48 -1.00", "Hf 0.95 5.02 -0.26", "Se 2.69 3.80 1.43", "Se 1.08 2.91 -1.91", "Hf 4.64 -1.63 0.19", "Se 4.78 2.72 -1.66", "Se -4.71 -2.69 1.59", "Hf -4.61 1.62 -0.04", "Se -2.38 0.63 1.43", "Se -4.51 -0.62 -1.49", "Hf -0.98 -5.04 0.18", "Hf -2.74 -1.69 0.23", "Se -1.14 -3.01 1.92", "Se -2.68 -3.73 -1.45"]}, "run_times": ["relaxation with r²SCAN+rVV10 in our DFT code (3 atoms): 8 s on 8 vCPUs (AMD EPYC).", "starting structures, relaxed by the learned potential PET-MAD-S 1.6 (46 atoms): 51 s on 4 vCPUs (AMD EPYC).", "r²SCAN+rVV10 relaxations in our DFT code, with searches for lower electronic states, 25 runs (46 to 47 atoms): 120 to 891 s each on 16 vCPUs (AMD EPYC).", "a search for resting places and paths, by the learned potential PET-MAD-S 1.6 (47 atoms): 330 s on 8 vCPUs (Intel Xeon).", "r²SCAN+rVV10 climbing elastic band in our DFT code, with a search for lower electronic states at its top, 4 runs (47 atoms): 598 to 1,488 s each on 16 vCPUs (AMD EPYC).", "single points in our DFT code, with searches for lower electronic states, by r²SCAN+rVV10, rev-vdW-DF2, RPBE, 4 runs (1 to 47 atoms): 30 to 1,199 s each on 16 vCPUs (AMD EPYC).", "HSE06+rVV10 single point in our DFT code, started from r²SCAN+rVV10's, with searches for lower electronic states, 4 runs (1 to 47 atoms): 26 to 61 s each on one H200.", "single points in our DFT code, with searches for lower electronic states, by r²SCAN+rVV10 (46 atoms): 303 s on 16 vCPUs (AMD EPYC).", "r²SCAN+rVV10 relaxation of the solid metal in our DFT code (2 atoms): 10 s on 8 vCPUs (AMD EPYC)."]}